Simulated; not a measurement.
{"formula": "C18H10Cl4N2", "space_group": "P-1", "property": "spin–orbit splittings at the band edges", "method": {"name": "r²SCAN with spin–orbit coupling", "program": "dft", "known_error": "In our tests on 11 semiconductors with no atom heavier than tellurium, r²SCAN's split-off energies were typically 5% under the measured ones (in Carrier and Wei, arXiv:cond-mat/0403409), while its gaps are usually too narrow, and its spin splittings have had only one test against measurement (Sakano et al., arXiv:1205.3005)."}, "notes": ["The bands, and so the gap, were made self-consistent with spin–orbit coupling, with no atom moved.", "The crystal has an inversion, which with time reversal keeps every level twofold, so no band's spins are split.", "Coordinates of k are in the reciprocal axes of the conventional cell.", "The remaining notes are on the crystal's structure and ground state.", "In a crystal of molecules, the gap in r²SCAN+rVV10 was typically 35 to 45% narrower than by G₀W₀ in our tests."], "structure": {"cell": {"a": 4.866, "b": 12.521, "c": 13.035, "alpha": 84.37, "beta": 88.43, "gamma": 83.02}, "sites": [["C", "2i", 0.0111, 0.3493, 0.4056], ["C", "2i", 0.0186, 0.9426, 0.6244], ["C", "2i", 0.0696, 0.2462, 0.3689], ["C", "2i", 0.0815, 0.8393, 0.5888], ["C", "2i", 0.1845, 0.039, 0.3021], ["C", "2i", 0.1887, 0.6327, 0.5196], ["C", "2i", 0.2449, 0.0721, 0.0338], ["C", "2i", 0.2755, 0.2249, 0.2927], ["C", "2i", 0.2812, 0.2714, 0.8285], ["C", "2i", 0.2881, 0.8176, 0.5128], ["C", "2i", 0.297, 0.1994, 0.9174], ["C", "2i", 0.3331, 0.1234, 0.2595], ["C", "2i", 0.3407, 0.7167, 0.4789], ["C", "2i", 0.378, 0.6989, 0.0053], ["C", "2i", 0.3997, 0.6261, 0.0936], ["C", "2i", 0.4302, 0.3597, 0.824], ["C", "2i", 0.4677, 0.214, -0.0002], ["C", "2i", 0.4523, 0.8984, 0.8235], ["H", "2i", 0.127, 0.4137, 0.373], ["H", "2i", 0.1326, 1.0078, 0.5923], ["H", "2i", 0.1768, 0.0012, 0.0766], ["H", "2i", 0.2315, 0.9589, 0.276], ["H", "2i", 0.2314, 0.5536, 0.4914], ["H", "2i", 0.2793, 0.8524, 0.8175], ["H", "2i", 0.3913, 0.2901, 0.2614], ["H", "2i", 0.4061, 0.8822, 0.4823], ["H", "2i", 0.3702, 0.9838, 0.8188], ["H", "2i", 0.5011, 0.7008, 0.4213], ["N", "2i", 0.1604, 0.1104, 0.941], ["N", "2i", 0.4309, 0.1296, 0.0731], ["Cl", "2i", 0.0765, 0.2497, 0.729], ["Cl", "2i", 0.1694, 0.6795, 0.9059], ["Cl", "2i", 0.2148, 0.5176, 0.1021], ["Cl", "2i", 0.3998, 0.455, 0.7196]], "relaxed_in": "r²SCAN+rVV10", "starting_structure": "a measured one from the Crystallography Open Database"}, "values": {"r²SCAN_gap_without_the_coupling_eV": 3.03, "r²SCAN_gap_with_the_coupling_eV": 3.03, "valence_top_at": "near k = (0.5, 0.33, 0.33)", "conduction_bottom_at": "Γ", "valence_spin_splitting_meV": 0, "valence_spin_splitting_coefficient_α_eV_Å": 0, "conduction_spin_splitting_meV": 0, "conduction_spin_splitting_coefficient_α_eV_Å": 0}, "ground_state": {"method": "r²SCAN+rVV10", "program": "dft", "energy_above_hull_meV_per_atom": 303, "magnetic_order": "none"}, "notes_on_the_results": {"notes": ["Without the coupling, neither edge is a threefold level that lies clear of the other bands, so no split-off energy is given."]}, "run_times": {"this_property": ["r²SCAN single point, 2 runs (68 atoms): 14 s (56 k-points) and 20 s (16 k-points) on 16 vCPUs.", "r²SCAN single point with band energies, 3 runs (68 atoms, 16 k-points): from 26 s (bands at 98 k-points) to 48 s (bands at 15 k-points) on 16 vCPUs, summing to 1.8 min.", "r²SCAN+SOC single point with band energies (68 atoms, 16 k-points, with a search for the band edges over many further k-points): 54 s on 16 vCPUs (Intel Xeon).", "Together these used 52 vCPU-minutes."]}}